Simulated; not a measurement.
{"formula": "Cs2GeTe4", "space_group": "Pnma", "property": "electric field gradients and quadrupole couplings", "method": {"name": "r²SCAN+rVV10", "program": "dft", "known_error": "In our tests on 74 crystals, 83 quadrupole couplings of various elements lay typically 10% from the measured ones, and within 25% four times in five, though small ones can be far off."}, "notes": ["The gradients are for atoms at rest. Vzz is the tensor's principal value of largest size. A coupling is the size of eQVzz/h, for the isotope's tabulated quadrupole moment Q (Stone, IAEA, INDC(NDS)-0833, 2021). A site's number counts its element's sites in the structure's order.", "Spin–orbit coupling is left out, which can move the gradients at and beside Te. In our tests it moved some heavy elements' by next to nothing, and Bi's in Bi₂Se₃ by over half.", "The remaining notes are on the crystal's structure and ground state.", "Without spin–orbit coupling, a narrow gap in r²SCAN+rVV10 of a compound of Sb, Te, Hg or Tl can be too wide as well as too narrow."], "caution": "The crystal's structure or ground state is in some doubt; see the notes after the results.", "values": {"sites": {"Cs": {"Vzz_1e21_V_per_m2": -4.07, "asymmetry": 0.79, "Vzz_axis": "at 53° to its shortest bond (to Te)", "isotope": "133Cs", "quadrupole_coupling_size_MHz": 0.337, "highest_NQR_line_MHz": 0.067}, "Ge": {"Vzz_1e21_V_per_m2": -7.01, "asymmetry": 0.54, "isotope": "73Ge", "quadrupole_coupling_size_MHz": 33.2, "highest_NQR_line_MHz": 5.4}, "Te1": {"Vzz_1e21_V_per_m2": 58.7, "asymmetry": 0.04}, "Te2": {"Vzz_1e21_V_per_m2": 72.3, "asymmetry": 0.04}, "Te3": {"Vzz_1e21_V_per_m2": -72.1, "asymmetry": 0.67}}}, "structure": {"cell": {"a": 12.548, "b": 11.559, "c": 7.642}, "sites": [["Cs", "8d", 0.1447, 0.0573, 0.0965], ["Ge", "4c", 0.4381, 0.25, 0.9931], ["Te", "4c", 0.2891, 0.25, 0.7582], ["Te", "4c", 0.3817, 0.25, 0.3162], ["Te", "8d", 0.0696, 0.0767, 0.5861]], "relaxed_in": "r²SCAN+rVV10", "starting_structure": "a calculated one from the Materials Project"}, "ground_state": {"method": "r²SCAN+rVV10", "program": "dft", "energy_above_hull_meV_per_atom": 0, "magnetic_order": "none"}, "notes_on_the_results": {"notes": ["The remaining notes are on the crystal's structure and ground state.", "Learned potentials relaxed some other structures of this formula and put them higher, and DFT didn't calculate them, so one may still be lower."]}, "run_times": {"this_property": ["r²SCAN+rVV10 single point with electric field gradients (28 atoms, 54 k-points): 29 s on 16 vCPUs (AMD EPYC)."]}}